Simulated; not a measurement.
{"formula": "Rb3NaCe3Se8", "space_group": "R-3m", "property": "effective masses", "method": {"name": "r²SCAN+rVV10 without spin–orbit coupling or phonons, as the bare bands' conductivity masses, averaged over each edge's carriers at 300 K", "program": "The DFT code and BoltzTraP2 26.3.1"}, "notes": ["A carrier's mass is the harmonic mean over directions.", "The distance to the next band is the least at one k-point, among the states within 0.1 eV of the edge.", "Values are capped at 50 mₑ. A heavier mass is only rough, and the interpolation's noise can make it far too light.", "Coordinates of k are in the reciprocal axes of the conventional cell.", "The remaining notes are on the crystal's structure and ground state.", "r²SCAN leaves the 4f electron of trivalent Ce at the Fermi level, which can make an insulator a metal. A partly filled 4f shell has several states in r²SCAN, and a calculation can end in one that is up to 0.1 eV per atom above the lowest."], "caution": "Some of these results are doubtful; see the notes after them.", "values": {"electron_mass_mₑ": "over 50", "electron_masses_by_direction_mₑ": {"in the ab plane": "over 50", "along c": "over 50"}, "electron_density_of_states_mass_mₑ": 47, "effective_density_of_conduction_states_at_300_K_per_cm3": 8e+21, "conduction_bottom_at": "zone-boundary point k = (0, 0, 1.5)", "distance_to_the_next_conduction_band_eV": 0.0, "hole_mass_mₑ": 3.6, "hole_masses_by_direction_mₑ": {"in the ab plane": 2.9, "along c": 6.9}, "hole_density_of_states_mass_mₑ": 5.8, "effective_density_of_valence_states_at_300_K_per_cm3": 3.5e+20, "valence_top_at": "zone-boundary point k = (0, 0.5, 1)", "distance_to_the_next_valence_band_eV": 0.02}, "structure": {"cell": {"a": 8.516, "c": 23.52}, "sites": [["Rb", "9d", 0.5, 0, 0.5], ["Na", "3a", 0, 0, 0], ["Ce", "9e", 0.5, 0, 0], ["Se", "6c", 0, 0, 0.2664], ["Se", "18h", 0.1563, 0.8437, 0.6018]], "relaxed_in": "r²SCAN+rVV10", "starting_structure": "a calculated one from the Alexandria database"}, "ground_state": {"method": "r²SCAN+rVV10", "program": "dft", "energy_above_hull_meV_per_atom": 73, "magnetic_order": "none"}, "notes_on_the_results": {"notes": ["Electrons, whose edge lies at the zone-boundary point k = (0, 0, 1.5): 78 mₑ in the ab plane and 2500 along c, with a harmonic mean of 120. Their density-of-states mass, with all bands and valleys, is 46.6 mₑ. Three bands meet at the edge, to within 5 meV.", "The gap of these bands, 0.83 eV, is well under HSE06's with spin–orbit coupling, 1.47, so their edges may be other states than the real ones, or have other shapes.", "The conduction band may be cerium's 4f, which r²SCAN misplaces.", "The remaining notes are on the crystal's structure and ground state.", "At its size, the gap in r²SCAN+rVV10 is typically 20 to 40% too narrow, by our tests, and can be under half the real one.", "Its Ce comes out tetravalent, with no moment, which is doubtful in a compound without N, O, F or Cl: in our tests Ce was trivalent in all 30 such compounds that had a gap and a measured structure, though most of their formulas ask for that. So the real crystal, if it exists, may have moments on Ce, and then a narrower gap or none, whatever the method's usual error."], "on_the_method": {"known_error": "We have no test on bands as narrow as its electrons' and holes', whose masses depend strongly on the functional, and whose real carriers often hop as small polarons."}}, "run_times": {"this_property": ["r²SCAN+rVV10 single point with band energies, 5 runs (15 atoms, 4×4×4 k-mesh): from 13 s (bands at 19 k-points) to 1.9 min (bands at 320 k-points) on 16 vCPUs (Intel Xeon), summing to 4.7 min.", "BoltzTraP2, band interpolation and Boltzmann transport (15 atoms, 21 bands, 130 irreducible k-points): 7 s on 4 vCPUs (Intel Xeon).", "Together these used 76 vCPU-minutes."]}}